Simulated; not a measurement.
{"formula": "Au2In2Se3S", "space_group": "C2", "property": "electronic permittivity and Born charges", "method": {"name": "HSE06 perturbation theory, with the ions held, on the structure from r²SCAN+rVV10", "program": "dft", "known_error": "In our tests of HSE06 on 19 crystals without moments, the electronic permittivity was typically 2% from the measured one, and at worst 35% too low."}, "notes": ["The indices and the reflectance, at normal incidence, hold well below the gap and above the vibrations, and the polarisability is by Clausius and Mossotti's relation. A single permittivity is a mean over directions, and the single index and the reflectance follow from the mean electronic permittivity. The principal indices are listed lowest first, and the birefringence is their spread.", "Tensors have x along a and y in the plane of a and b, and a Born tensor is that of the atom at its site's listed position, with a row for each direction of the field. An element's sites are numbered in the structure's order.", "The structure's stability wasn't tested in HSE06.", "The values leave out spin–orbit coupling.", "The remaining notes are on the crystal's structure and ground state.", "The gap in r²SCAN+rVV10 is typically 20 to 30% too narrow, by our tests.", "With spin–orbit coupling a gap in r²SCAN+rVV10 is usually too narrow, so it needn't be nearer the real one than the gap without."], "caution": "The crystal's structure or ground state is in some doubt; see the notes after the results.", "structure": {"cell": {"a": 12.524, "b": 6.088, "c": 6.197, "beta": 118.8}, "sites": [["Au", "4c", 0.1295, 0, 0.6977], ["In", "4c", 0.1294, 0.489, 0.3454], ["Se", "2a", 0, 0.2223, 0], ["Se", "4c", 0.269, 0.3067, 0.778], ["S", "2b", 0, 0.7012, 0.5]], "relaxed_in": "r²SCAN+rVV10", "starting_structure": "a calculated one from the Open Quantum Materials Database"}, "values": {"electronic_permittivity": 7.4, "refractive_index": 2.72, "principal_refractive_indices": [2.68, 2.716, 2.766], "birefringence": 0.086, "reflectance_below_the_gap": 0.214, "electronic_polarisability_Å3_per_formula_unit": 33.7, "electronic_permittivity_tensor": [[7.2, 0, 0.09], [0, 7.38, 0], [0.09, 0, 7.64]], "born_charges_e": [{"site": "Au", "mean": 0.57, "tensor": [[0.3, 0.25, 0], [0.14, 0.67, 0.25], [-0.09, 0.26, 0.75]]}, {"site": "In", "mean": 2.99, "tensor": [[3.3, 0.1, -0.22], [-0.22, 2.93, -0.34], [0.12, 0.49, 2.76]]}, {"site": "Se1", "mean": -1.96, "tensor": [[-1.43, 0, 0.01], [0, -1.74, 0], [-0.26, 0, -2.72]]}, {"site": "Se2", "mean": -1.57, "tensor": [[-1.54, 0.39, -0.05], [0.48, -1.75, 0.44], [-0.01, 0.45, -1.43]]}, {"site": "S", "mean": -2.02, "tensor": [[-2.69, 0, 0.55], [0, -1.94, 0], [0.21, 0, -1.44]]}]}, "ground_state": {"method": "r²SCAN+rVV10", "program": "dft", "energy_above_hull_meV_per_atom": 67, "magnetic_order": "none"}, "notes_on_the_results": {"notes": ["The remaining notes are on the crystal's structure and ground state.", "The crystal's relaxation moved far from the starting structure."]}, "run_times": {"this_property": ["HSE06 single point (8 atoms, 3×3×3 k-mesh): 8 s on 16 vCPUs (AMD EPYC).", "HSE06 DFPT permittivity and Born charges with their ground state (8 atoms, 3×3×3 k-mesh, 4×4×4 k-mesh for the field's response in a reduced basis, 8×8×8 k-mesh for the sum of the electric susceptibility, 2×2×2 k-mesh for the exact exchange in that response): 20 min on 32 vCPUs (Intel Xeon).", "Together these used 10 vCPU-hours."]}}